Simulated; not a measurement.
{"formula": "LaN", "space_group": "Fm-3m", "property": "relaxed structure and ground state", "method": {"name": "r²SCAN", "program": "dft", "in_general": "The crystal is relaxed with density functional theory in a plane-wave PAW code, using r²SCAN, a meta-GGA functional, with spin. DFT starts from a learned potential's guess (PET-MAD or PET-OMat) where that lies near the starting structure, and from the starting structure too where the guess goes far. A few collinear magnetic orders are tried wherever a moment survives, and the relaxation keeps the starting symmetry unless such an order lowers it. All this is at 0 K, for perfectly ordered crystals, without zero-point energy, spin–orbit coupling, a Hubbard U or long-range dispersion forces."}, "structure": {"cell": {"a": 5.305}, "sites": [["La", "4a", 0, 0, 0], ["N", "4b", 0.5, 0.5, 0.5]], "relaxed_in": "r²SCAN", "starting_structure": "a measured one from the Crystallography Open Database", "before_relaxation": {"space_group": "Fm-3m", "cell": {"a": 5.29}, "sites": [["La", "4a", 0, 0, 0], ["N", "4b", 0.5, 0.5, 0.5]]}}, "values": {"volume_Å3_per_atom": 18.66, "density_g_per_cm3": 6.8, "formation_energy_eV_per_atom": -1.519, "cohesive_energy_eV_per_atom": 5.88, "band_gap_eV": 0.2, "least_direct_gap_eV": 0.2, "magnetic_order": "none"}, "measured": ["Measured at an unlisted temperature: a = 5.290 Å (Monatshefte für Chemie 111, 1185, 1980; COD 1537959). The relaxed volume is 0.8% larger."], "notes_on_the_results": {"notes": ["Relaxed LaN: space group Fm-3m, 2 atoms in the primitive cell, 18.66 Å³ per atom, 6.80 g/cm³", "Neighbours: La has 6 N at 2.65 Å and 12 La at 3.75 Å [LaN₆ octahedron]. N has 6 La at 2.65 Å.", "Formation energy: −1.519 eV per atom, from double hcp La (space group P6_3/mmc) and N₂ molecules.", "Cohesive energy: 5.88 eV per atom, from free atoms. The elements' own are La 3.93, N 4.79. The calculated values leave out spin–orbit coupling.", "Magnetism: no moments survive from a start with parallel spins.", "Band gap (r²SCAN): 0.20 eV, direct, at X."]}, "run_times": {"this_calculation": ["r²SCAN single point, 5 runs (2 atoms): from 2 s (1,024 k-points) to 3 s (14×14×14 k-mesh) on 4 vCPUs (AMD EPYC), summing to 12 s.", "r²SCAN relaxation (2 atoms, 14×14×14 k-mesh, 5 steps): 4 s on 4 vCPUs (AMD EPYC).", "r²SCAN single point with band energies, 2 runs (2 atoms, 8×8×8 k-mesh): 3 s (bands at 108 k-points) and 3 s (bands at 3 k-points) on 4 vCPUs (AMD EPYC).", "Together these used 88 vCPU-seconds."]}}